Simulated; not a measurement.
{"series": "Knocking the modifier's own atom off bare Cu(110), along the normal (12 in the cell, or 16.7 per nm²)", "what_changes": "the modifier, and with it the site", "about": "These values are gathered from the members' own records, and the series may have further members that aren't given here. A pair of members is compared in the methods that have both. The methods disagree on it if two put it in opposite orders, each by more than any stated margin, and it's otherwise too close to tell if one is within that margin. Signs are counted likewise. A percentage is null where the mean size is within the margin. Agreement between methods doesn't show that they're right.", "quantities": [{"quantity": "the least kick that takes it off, in eV", "methods_and_checks": ["Molecular dynamics in r²SCAN in VASP, on few k-points, with each threshold found to within 3%. Where surfaces are compared, each has one site, chosen for its few bonds to the host, and beside a foreign atom if any is. It needn't be the easiest site. A group's atoms all get the same velocity, and the threshold for a recoil of just one of them could be quite different. A sample was searched again in other functionals. Three thresholds in r²SCAN were checked against electron-beam damage. A threshold's largest part is the energy to free an atom, which was checked by 24 elements' cohesive energies, without zero-point or spin–orbit terms. In r²SCAN those are a mean of 0.36 eV (6%) off, and the differences between elements 0.51 eV (25%), of which 94% have the right sign. The three thresholds meet the marks that were set beforehand, but those differences miss theirs, of 20%, so a comparison between elemental solids is rough."], "members": [{"member": "added Br: Br from atom 75, with 2 bonds to Cu", "note": "Its own record lists doubts.", "r²SCAN": 4.23}, {"member": "added Cl: Cl from atom 73, with 2 bonds to Cu", "note": "It probably has to squeeze past another atom. Its own record lists doubts.", "r²SCAN": 5.57}, {"member": "added N: N from atom 72, with 4 bonds to Cu", "r²SCAN": 5.99}, {"member": "added S: S from atom 46, with 4 bonds to Cu", "r²SCAN": 5.58}]}, {"quantity": "the frozen removal energy, in eV", "methods_and_checks": ["In VASP, on few k-points. The energy to take the kicked atoms far away with every atom frozen, theirs and the slab's, as single points on the r²SCAN structure. The slab and the free atoms are each neutral, and each the lowest that a few starting spins led to. The other methods start from r²SCAN's electronic states, and only rVV10 has long-range dispersion. Nothing relaxes, so it's more than a desorption energy. It can't be measured."], "members": [{"member": "added Br: Br from atom 75, with 2 bonds to Cu", "note": "Its own record lists doubts.", "r²SCAN": 2.91, "r²SCAN+rVV10": 3.09, "PBEsol": 3.22, "RPBE": 2.33}, {"member": "added Cl: Cl from atom 73, with 2 bonds to Cu", "note": "Its own record lists doubts.", "r²SCAN": 4.48, "r²SCAN+rVV10": 4.66, "PBEsol": 4.71, "RPBE": 3.82}, {"member": "added N: N from atom 72, with 4 bonds to Cu", "r²SCAN": 5.63, "r²SCAN+rVV10": 5.73, "PBEsol": 6.45, "RPBE": 5.09}, {"member": "added S: S from atom 46, with 4 bonds to Cu", "r²SCAN": 5.1, "r²SCAN+rVV10": 5.31, "PBEsol": 5.55, "RPBE": 4.25}], "agreement": {"margin": 0.1, "all methods": {"on_each_member's_sign": {"agree": 4, "disagree": 0}, "on_each_pair's_order": {"agree": 6, "disagree": 0}}, "r²SCAN+rVV10 against r²SCAN": {"on_each_member's_sign": {"agree": 4, "disagree": 0}, "on_each_pair's_order": {"agree": 6, "disagree": 0}, "mean_difference": 0.167, "mean_absolute_difference_as_percent_of_the_mean_size": 3.7, "mean_absolute_difference_in_changes_between_members_as_percent_of_their_mean_size": 3.8}, "PBEsol against r²SCAN": {"on_each_member's_sign": {"agree": 4, "disagree": 0}, "on_each_pair's_order": {"agree": 6, "disagree": 0}, "mean_difference": 0.453, "mean_absolute_difference_as_percent_of_the_mean_size": 10.0, "mean_absolute_difference_in_changes_between_members_as_percent_of_their_mean_size": 21.8}, "RPBE against r²SCAN": {"on_each_member's_sign": {"agree": 4, "disagree": 0}, "on_each_pair's_order": {"agree": 6, "disagree": 0}, "mean_difference": -0.658, "mean_absolute_difference_as_percent_of_the_mean_size": 14.5, "mean_absolute_difference_in_changes_between_members_as_percent_of_their_mean_size": 11.5}}}]}